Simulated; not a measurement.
{"formula": "Sr2CoMnO6", "space_group": "I4/mmm", "property": "magnetic ground state among collinear orders", "method": {"name": "r²SCAN+U (U = 2.3 eV on Co and 1.7 eV on Mn)", "program": "dft", "known_error": "On oxides and halides with a U in our tests, it told rightly whether a magnet has a net moment or is an antiferromagnet in 158 of 184, missed measured ordered moments by 0.3 μB on average, and gave an order to 10 of 11 that really have none. Its competing phases and elements may have used any of our builds. Put on one zero, their energies agreed within 0.13 meV per atom in nine of ten, but about one magnetic run in fifty ended in another state."}, "notes": ["The moments are spins alone, and a site's is that within a sphere whose radius is about 0.4 of its atom's shortest bond.", "A label such as O1 counts that element's sites, in the structure's order.", "Moments that are too large can reverse the polarisation's sign, as they do in iron."], "caution": "Some of these results are doubtful; see the notes after them.", "values": {"magnetic_order": "ferromagnetic", "kind_of_order_is_decided_in_this_method": true, "net_moment_μB_per_formula_unit": 7.07, "magnetisation_T": 0.72, "site_moments_μB": {"Co": 2.74, "Mn": 2.75, "O1": 0.2, "O2": 0.13}, "spin_polarisation_at_fermi_level_percent": -40, "list_of_orders": [{"order": "parallel spins", "energy_meV_per_magnetic_atom": 0}, {"order": "spins opposed in all of the Co–Mn pairs at 3.77 Å and none at 3.89 Å", "energy_meV_per_magnetic_atom": 26}, {"order": "spins opposed in half of the Co–Mn pairs at 3.77 Å and none at 3.89 Å", "energy_meV_per_magnetic_atom": 45}, {"order": "spins opposed in none of the Co–Mn pairs at 3.77 Å and half at 3.89 Å", "energy_meV_per_magnetic_atom": 50}, {"order": "Co opposed to Mn (spins opposed in all of the Co–Mn pairs at 3.77 Å and all at 3.89 Å)", "energy_meV_per_magnetic_atom": 150}]}, "structure": {"cell": {"a": 5.494, "c": 7.549}, "sites": [["Sr", "4d", 0, 0.5, 0.25], ["Co", "2a", 0, 0, 0], ["Mn", "2b", 0, 0, 0.5], ["O", "4e", 0, 0, 0.2468], ["O", "8h", 0.2561, 0.2561, 0]], "relaxed_in": "r²SCAN+U (U = 2.3 eV on Co and 1.7 eV on Mn)", "starting_structure": "a calculated one from the Alexandria database"}, "ground_state": {"method": "r²SCAN+U", "program": "dft", "energy_above_hull_meV_per_atom": 63}, "notes_on_the_results": {"notes": ["By their coarse meshes of k-points, the list's energies can be several meV off.", "The polarisation is averaged over about 0.1 eV, and is negative since it favours the minority spin.", "The pairs that O bridges at over 140° are Co–O–Mn at 3.77 Å (180°) and 3.89 Å (180°).", "This is the lowest state found from 13 collinear starts. The list's distances and energies, per Co or Mn atom, are from rougher runs with fewer k-points, on the structure relaxed from parallel spins. With the two compared states relaxed and with the full k-points, the best other state lies 28 meV per Co or Mn atom higher. The list leaves out further states, from +93 up.", "The electrons with a U may settle in several states, and this is the lowest that a search found in this cell.", "It isn't a half-metal: the minority spin has a gap of 0.69 eV, but the Fermi level lies 0.29 eV below it.", "The crystal comes out as a metal with its U, which suits insulators: a U favours moments, and an order of charges or orbitals that would open a gap can be missed."]}}